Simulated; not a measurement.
{"formula": "TlNdS2", "space_group": "R-3m", "property": "point defect", "of": {"defect": "F on S's site"}, "method": {"name": "HSE06 supercell at one k-point, with the atoms held where r²SCAN+rVV10 left them after a search in PBEsol, and corrected for its size", "program": "VASP 6.6.1, with our DFT code for the band gap and the permittivities, and pydefect 0.10.1 for the correction"}, "notes": ["Charges from +1 to −1 were calculated, in a supercell of 48 atoms whose images lie 11.4 Å apart. There, at one mean-value k-point, away from Γ, VASP relaxed eleven defect structures with PBEsol, and then, with r²SCAN+rVV10, the best at each charge that the defect held. A relaxation stops, often at its first step in the second functional, once it is predicted to gain under 4 meV more in the first or 8 meV in the second, and that gain is counted. One that runs out of steps may have up to 50 meV left. The size correction (after Kumagai and Oba) uses a static permittivity of 20 to 27 by axis.", "Only the nearest neighbours are listed, so longer bonds may be left out.", "The remaining notes are on the crystal's structure and ground state.", "Nd is calculated as trivalent, with its 4f electrons held in the core, so their moment and levels are left out. Its PAW file is pslibrary's, regenerated with an added f projector that was set by agreement with VASP.", "The gap in r²SCAN+rVV10 is typically 20 to 30% too narrow, by our tests.", "The ground state's values with spin–orbit coupling are our DFT code's without it, plus the changes that VASP finds in r²SCAN, since our DFT code can't add it with our PAW files that hold 4f electrons in the core."], "caution": "Some of these results are doubtful; see the notes after them.", "structure": {"cell": {"a": 4.145, "c": 22.288}, "sites": [["Tl", "3a", 0, 0, 0], ["Nd", "3b", 0, 0, 0.5], ["S", "6c", 0, 0, 0.2358]], "relaxed_in": "r²SCAN+rVV10", "starting_structure": "a calculated one from the Materials Project"}, "values": {"host_band_gap_eV": 2.16, "stable_charges": [1, 0], "transition_levels": [{"charges": "+1/0", "above_valence_band_eV": null, "below_conduction_band_eV": null}]}, "ground_state": {"method": "r²SCAN+rVV10", "program": "our DFT code", "energy_above_hull_meV_per_atom": 0, "magnetic_order_without_4f_moments": "none"}, "notes_on_the_results": {"notes": ["VASP then ran HSE06 on two of the defect's structures and on the perfect cell, with the atoms held. Those are the states that were stable in r²SCAN or might become so, and the hybrid hasn't tested any other charge. The valence-band top is the perfect cell's highest level, moved by r²SCAN's step from its k-point to the true top, and the gap of 2.2 eV is HSE06's by our DFT code. These values leave out spin–orbit coupling, which hardly changes the ground state's gap. The 4f electrons of Nd are held in the core, so any band edge, level or trapping that they would bring is left out.", "A carrier is widely spread in the hybrid. In so small a cell its exchange with itself and the size correction then make its level too deep, so that isn't settled.", "As the Fermi level rises through the gap, the defect's charge goes from +1 to 0. (+1/0) isn't settled, and came out 1.78 eV above the valence-band top and 0.37 eV below the conduction-band bottom. No negative state was found to be stable in the gap.", "Counting from the valence-band top, the study from r²SCAN+rVV10's energies, in the same gap, has (+1/0) at 1.90 eV.", "At a charge of +1, it has 3 Nd at 2.49 Å, where S had 3 Nd at 2.85 Å and 3 Tl at 3.23 Å (of which 3 Tl are now 3.95 Å away), and lies 0.8 Å off the site. At a charge of 0, with one unpaired electron and 51% of the atoms' spin on three Tl, it has 3 Nd at 2.46 Å, where S had 3 Nd at 2.85 Å and 3 Tl at 3.23 Å (of which 3 Tl are now 3.84 Å away), and lies 0.9 Å off the site.", "At a charge of 0 a carrier has a wide orbital, which in so small a cell gains up to 0.10 eV too much by exchange with itself, so it may be bound that much less.", "At a charge of −1 the extra electrons spread widely from each of the search's usual starting structures that settled in PBEsol, whose conduction band lies too low. So four distorted starting structures were relaxed again at a k-point where that band lies 0.26 eV higher. None gave a settled structure with those electrons localised in the gap. A DX centre isn't ruled out."], "on_the_method": {"known_error": "Twenty donors' levels were 0.13 eV from measured ones on average, but the eight deeper than 0.1 eV were 0.3 off and the worst 1.2."}}, "run_times": {"this_property": ["Our DFT code, r²SCAN single point, 2 runs (4 atoms): 5 s (100 k-points) and 6 s (392 k-points) on 4 vCPUs (AMD EPYC).", "Our DFT code, r²SCAN single point with band energies, 3 runs (4 atoms): from 6 s (100 k-points, bands at 42 k-points) to 8 s (100 k-points, bands at 68 k-points) on 4 vCPUs (AMD EPYC), summing to 20 s.", "Our DFT code, HSE06 single point with band energies, 2 runs (4 atoms, 100 k-points): 2.1 min (bands at 1 k-point) and 2.5 min (bands at 3 k-points) on 16 vCPUs (AMD EPYC).", "Our DFT code, r²SCAN DFPT Γ-point phonons, permittivity and Born charges with their ground state (4 atoms, 196 k-points, 256-point k-mesh for the field's response in a reduced basis, 1,920-point k-mesh for the sum of the electric susceptibility): 4.1 min on 4 vCPUs (AMD EPYC).", "pydefect, finite-size charge corrections, 11 runs: 2 s each on 4 vCPUs, summing to 22 s.", "Its runs, timed or not, include those on the perfect crystal, and the semilocal search for the defect's structures."]}}